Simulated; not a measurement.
{"formula": "OsAs2", "space_group": "Pnnm", "property": "Seebeck coefficient against doping and temperature", "of": {"carriers": "electrons"}, "method": {"name": "Boltzmann equation at a constant relaxation time, on r²SCAN's bands with spin–orbit coupling", "program": "The DFT code and BoltzTraP2 26.3.1", "known_error": "In our tests on 18 doped crystals with gaps under 1 eV in r²SCAN, it missed 76 measured coefficients by 24 μV/K in the median, and nine in ten by under 100."}, "notes": ["BoltzTraP2 interpolated the bands from 536 k-points that symmetry leaves distinct, and misses further points near the edges by about 1 meV.", "Each mass is that of one parabolic band with as many electrons and the same conductivity or Seebeck coefficient. Those are of the electrons alone, and count the undoped crystal's own among them.", "The values without an axis are for grains of all orientations side by side.", "While one sign of carrier conducts, the coefficient depends on how the relaxation time changes with energy, and not on its length. The second set of values has scattering in proportion to the density of states, which in doped crystals missed measurements by more, nearly always falling short, and sometimes had the wrong sign.", "Doping only moves the Fermi level in the static crystal's bands, which is crude at 10²¹ per cm³. Phonon drag and polarons are left out, and whether the crystal can be so doped or so heated isn't calculated."], "caution": "Some of these results are doubtful; see the notes after them.", "structure": {"cell": {"a": 5.42, "b": 6.208, "c": 3.041}, "sites": [["Os", "2a", 0, 0, 0], ["As", "4g", 0.171, 0.3664, 0]], "relaxed_in": "r²SCAN", "starting_structure": "a measured one from the Crystallography Open Database"}, "values": {"net_doping_per_cm3": [1e+18, 1e+19, 1e+20, 1e+21], "seebeck_coefficient_microvolt_per_K": {"300 K": [-605, -408, -222, -83], "600 K": [-675, -513, -318, -139], "900 K": [-255, -467, -365, -177]}, "seebeck_coefficient_with_scattering_by_density_of_states_microvolt_per_K": {"300 K": [-540, -344, -164, -50], "600 K": [-622, -448, -256, -101], "900 K": [-311, -440, -311, -137]}, "seebeck_coefficient_by_axis_microvolt_per_K": {"a": {"300 K": [-580, -383, -197, -64], "600 K": [-638, -480, -286, -114], "900 K": [-178, -420, -335, -154]}, "b": {"300 K": [-651, -454, -262, -96], "600 K": [-702, -545, -348, -152], "900 K": [-224, -471, -382, -184]}, "c": {"300 K": [-614, -417, -230, -87], "600 K": [-692, -522, -327, -147], "900 K": [-340, -498, -376, -186]}}, "conductivity_over_relaxation_time_1e18_per_ohm_m_s": {"300 K": [0.031, 0.31, 3.2, 38], "600 K": [0.037, 0.35, 3.5, 38], "900 K": [0.25, 0.45, 3.6, 37]}, "conductivity_over_relaxation_time_by_axis_1e18_per_ohm_m_s": {"a": {"300 K": [0.042, 0.41, 4.0, 34], "600 K": [0.039, 0.37, 3.6, 32], "900 K": [0.24, 0.41, 3.2, 29]}, "b": {"300 K": [0.016, 0.16, 1.8, 32], "600 K": [0.026, 0.25, 2.6, 33], "900 K": [0.21, 0.37, 3.0, 33]}, "c": {"300 K": [0.035, 0.35, 3.7, 48], "600 K": [0.045, 0.43, 4.3, 49], "900 K": [0.29, 0.56, 4.7, 50]}}, "undoped_seebeck_coefficient_microvolt_per_K": {"600 K": -206, "900 K": -200}, "undoped_seebeck_coefficient_with_scattering_by_density_of_states_microvolt_per_K": {"600 K": -330, "900 K": -272}, "undoped_seebeck_coefficient_by_axis_microvolt_per_K": {"a": {"600 K": -132, "900 K": -122}, "b": {"600 K": -155, "900 K": -165}, "c": {"600 K": -314, "900 K": -294}}, "undoped_conductivity_over_relaxation_time_1e18_per_ohm_m_s": {"600 K": 0.01, "900 K": 0.23}, "undoped_conductivity_over_relaxation_time_by_axis_1e18_per_ohm_m_s": {"a": {"600 K": 0.012, "900 K": 0.23}, "b": {"600 K": 0.0079, "900 K": 0.2}, "c": {"600 K": 0.012, "900 K": 0.27}}, "undoped_carriers_of_each_sign_per_cm3": {"600 K": 1.9e+17, "900 K": 4.3e+18}, "fermi_level_above_the_conduction_band_bottom_eV": {"300 K": [-0.11, -0.05, 0.02, 0.16], "600 K": [-0.28, -0.16, -0.04, 0.14], "900 K": [-0.35, -0.28, -0.11, 0.11]}, "conductivity_mass_in_electron_masses": {"300 K": [0.91, 0.91, 0.89, 0.74], "600 K": [0.81, 0.81, 0.8, 0.74], "900 K": [0.78, 0.78, 0.78, 0.76]}, "seebeck_mass_in_electron_masses": {"300 K": [2.4, 2.4, 2.5, 2.9], "600 K": [2.7, 2.7, 2.7, 2.8], "900 K": [2.7, 2.7, 2.7, 2.6]}, "highest_power_factor_over_relaxation_time_1e10_W_per_m_K2_s": {"300 K": 26, "600 K": 74, "900 K": 120}, "doping_at_that_power_factor_per_cm3": {"300 K": 8e+20, "600 K": 1e+21, "900 K": 1e+21}, "seebeck_coefficient_at_that_power_factor_microvolt_per_K": {"300 K": -92, "600 K": -139, "900 K": -177}, "with_a_coefficient_of_at_least_100_microvolt_per_K": {"highest_power_factor_over_relaxation_time_1e10_W_per_m_K2_s": {"300 K": 26}, "doping_at_that_power_factor_per_cm3": {"300 K": 7e+20}, "seebeck_coefficient_at_that_power_factor_microvolt_per_K": {"300 K": -102}}, "gap_of_these_bands_eV": 0.77}, "ground_state": {"method": "r²SCAN", "program": "dft", "energy_above_hull_meV_per_atom": 0, "magnetic_order": "none"}, "notes_on_the_results": {"notes": ["The undoped crystal's own electrons and holes change the coefficient by 10 μV/K or more up to 10¹⁸ per cm³ at 600 K and up to 10¹⁹ at 900 K, and the second set's often at heavier doping and lower temperature too. Those values hang on the gap, and on giving electrons and holes the same relaxation time. r²SCAN usually makes a gap too narrow. HSE06 gives these bands a gap of 1.20 eV.", "The bands have a gap of 0.77 eV, against a gap of 0.80 eV without spin–orbit coupling.", "Within 0.3 eV of their bottom, the conduction bands have minima at a point near k = (0, 0, 0.21) (2 valleys) and at a point near k = (0.5, 0.5, 0.28) (2 valleys, shared by 2 bands, 0.07 eV higher). Here k is in the reciprocal axes of the conventional cell. Valleys with a barrier of under 15 meV between them count as one.", "The undoped values hang on the gap, and the coefficient above all on the assumption that electrons and holes have the same relaxation time. At 300 K the gap is too wide for the sums to give them.", "The highest power factor is sought among the dopings of 10¹⁷ to 10²¹ per cm³ that give the coefficient the carriers' own sign, and leave the Fermi level within 0.5 eV of the gap. At 600 and 900 K it is still rising at one of those limits. At 300 K its coefficient is under 100 μV/K in size, so the carriers' own conduction of heat would leave a poor thermoelectric.", "The remaining notes are on the crystal's structure and ground state.", "At its size, the gap in r²SCAN is typically 20 to 40% too narrow, by our tests, and can be under half the real one."]}, "run_times": {"this_property": ["r²SCAN+SOC single point with band energies, 3 runs (6 atoms, 168 k-points): from 9 s (bands at 75 k-points) to 22 s (bands at 264 k-points) on 16 vCPUs (AMD EPYC), summing to 46 s.", "BoltzTraP2, band interpolation and Boltzmann transport (6 atoms, 6 bands, 536 irreducible k-points): 6 s on 4 vCPUs (Intel Xeon).", "BoltzTraP2, band interpolation and search for valleys (6 atoms, 6 bands, 536 irreducible k-points): 4 s on 4 vCPUs (Intel Xeon).", "Together these used 13 vCPU-minutes."]}}